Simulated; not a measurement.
{"formula": "Ba4Bi2S", "space_group": "I4/mmm", "property": "large polarons", "method": {"name": "r²SCAN+rVV10, by Fröhlich's model and Feynman's solution of it, from the band masses, the Born charges and the vibrations at Γ, with the response to a field in r²SCAN", "program": "dft", "known_error": "In our tests on six simple semiconductors and halides, the electrons' coupling lay within 20% of the value that follows from measurements in five (listed by Devreese, arXiv:cond-mat/0004497) and was half of it in CuCl (whose measured phonon we took from memory), and holes, edges of d or f bands and compounds of Pb, Bi or Po weren't tested."}, "notes": ["The values leave out spin–orbit coupling.", "The remaining notes are on the crystal's structure and ground state.", "The ground state's two gaps alone don't show whether spin–orbit coupling has inverted the bands.", "Without spin–orbit coupling, the gap in r²SCAN+rVV10 of a compound of Pb, Bi or Po can be far wider than the real one, as it is in PbTe and Bi₂Te₃.", "With spin–orbit coupling a gap in r²SCAN+rVV10 is usually too narrow, unless the bands are inverted, so it needn't be nearer the real one than the gap without."], "caution": "Some of these results are doubtful; see the notes after them.", "values": {"electron_frohlich_coupling": null, "electron_polaron_binding_meV": null, "electron_polaron_mass_m_e": null, "hole_frohlich_coupling": null, "hole_polaron_binding_meV": null, "hole_polaron_mass_m_e": null, "mean_longitudinal_polar_phonon_meV": null}, "structure": {"cell": {"a": 5.806, "c": 18.372}, "sites": [["Ba", "4c", 0, 0.5, 0], ["Ba", "4e", 0, 0, 0.1773], ["Bi", "4e", 0, 0, 0.3672], ["S", "2a", 0, 0, 0]], "relaxed_in": "r²SCAN+rVV10", "starting_structure": "a calculated one from the Open Quantum Materials Database"}, "ground_state": {"method": "r²SCAN+rVV10", "program": "dft", "energy_above_hull_meV_per_atom": 96, "magnetic_order": "none"}, "notes_on_the_results": {"notes": ["A vibration at Γ is too near zero to tell whether the crystal would distort. It lies at 19i cm⁻¹, and its kinetic energy is 73% Ba and 27% Bi. The model can't be solved with that vibration. ε∞, which doesn't depend on the vibrations, is 9.22."]}, "run_times": {"this_property": ["r²SCAN+rVV10 finite-difference Γ-point phonons with their ground state, 2 runs (7 atoms): 39 s (72 k-points) and 49 s (288 k-points) on 16 vCPUs.", "r²SCAN DFPT permittivity and Born charges with their ground state (7 atoms, 72 k-points, 243-point k-mesh for the density and further k-points of its own for the field's response): 83 s on 16 vCPUs (Intel Xeon).", "r²SCAN+rVV10 single point with band energies, 5 runs (7 atoms, 72 k-points): from 12 s (bands at 3 k-points) to 27 s (bands at 49 k-points) on 4 vCPUs (Intel Xeon), summing to 78 s.", "r²SCAN+rVV10 single point with band energies (7 atoms, 72 k-points, bands at 197 k-points): 14 s on 16 vCPUs (Intel Xeon).", "Together these used 55 vCPU-minutes."]}}